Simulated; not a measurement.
{"formula": "YScAu4Ga2", "space_group": "R-3m", "property": "Bader charges", "method": {"name": "r²SCAN, with Bader's analysis of the density", "program": "our DFT code", "known_error": "In our tests on over 100 crystals, our DFT code's and VASP's mean charges of an element differed by 0.01 e in the median, and by about 0.3 e at most, in perchlorates, where our DFT code's match a calculation with all the electrons."}, "notes": ["Sites are numbered by element in the order of the structure's list, and are given only where an element's atoms differ by 0.05 e or more.", "A Bader charge is not an oxidation state: in a salt it's usually smaller, and in an alloy it also counts how the atoms share the space.", "Our own script averages the atoms' charges, and gives any maximum of the density on a bond between two like atoms of a non-metal or metalloid to those atoms.", "Electrons between the atoms, as in an electride, count as an atom's unless the density has a maximum there.", "The values leave out spin–orbit coupling."], "structure": {"cell": {"a": 4.645, "c": 24.135}, "sites": [["Y", "3a", 0, 0, 0], ["Sc", "3b", 0, 0, 0.5], ["Au", "6c", 0, 0, 0.1296], ["Au", "6c", 0, 0, 0.3864], ["Ga", "6c", 0, 0, 0.249]], "relaxed_in": "r²SCAN", "starting_structure": "a calculated one from the Alexandria database"}, "values": {"mean_charges_e": {"Y": 1.8, "Sc": 1.67, "Au": -1.03, "Ga": 0.33}, "charges_of_unlike_sites_e": {"Au1": -0.95, "Au2": -1.11}, "mean_basin_volumes_Å3": {"Y": 14.4, "Sc": 10.1, "Au": 23.6, "Ga": 15.7}}, "ground_state": {"method": "r²SCAN", "program": "our DFT code", "energy_above_hull_meV_per_atom": 84, "magnetic_order": "none"}, "run_times": {"this_property": ["Our DFT code, r²SCAN single point with Bader charges (8 atoms, 784 k-points): 27 s on 4 vCPUs (AMD EPYC)."]}}